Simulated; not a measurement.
{"formula": "Ag2Cl13", "space_group": "P-1", "property": "magnetic ground state among collinear orders", "method": {"name": "r²SCAN+rVV10", "program": "dft", "known_error": "On insulators without a U in our tests, it told rightly whether a magnet has a net moment or is an antiferromagnet in 124 of 135, missed measured ordered moments by 0.4 μB on average, and gave an order to 9 of 22 that really have none. Its competing phases and elements may have used any of our builds. Put on one zero, their energies agreed within 0.13 meV per atom in nine of ten, but about one magnetic run in fifty ended in another state."}, "notes": ["The moments are spins alone, and a site's is that within a sphere whose radius is about 0.4 of its atom's shortest bond.", "A label such as Cl2 counts that element's sites, in the structure's order.", "DFT overbinds the Cl₃⁻ ion. In our test of the free ion, Cl⁻ and Cl₂ bind by 1.07 eV in CCSD(T), but by 1.50 in r²SCAN and 1.29 in HSE06. So a crystal that holds it can seem more stable than it is, by about that difference for each ion. In our tests on three salts of Br₃⁻ and I₃⁻, which are measured from the solid halogens, r²SCAN and HSE06 differed by under 0.1 eV, against 0.6 to 0.7 for those of F₃⁻."], "caution": "Some of these results are doubtful; see the notes after them.", "values": {"magnetic_order": "antiferromagnetic", "kind_of_order_is_decided_in_this_method": true, "net_moment_μB_per_formula_unit": 0.0, "site_moments_μB": {"Ag": [0.12, -0.12], "Cl2": [0.01, -0.01], "Cl4": [0.1, -0.1], "Cl6": [0.08, -0.08], "Cl7": [0.01, -0.01]}, "list_of_orders": [{"order": "the ground state's order (spins opposed in none of the Ag–Ag pairs at 3.54 Å, all at 6.43 Å and all at 7.70 Å)", "energy_meV_per_magnetic_atom": -2.7}, {"order": "spins opposed in none of the Ag–Ag pairs at 3.54 Å, all at 6.43 Å and none at 7.70 Å", "energy_meV_per_magnetic_atom": -2.4}, {"order": "spins opposed in none of the Ag–Ag pairs at 3.54 Å, none at 6.43 Å and all at 7.70 Å", "energy_meV_per_magnetic_atom": -0.4}, {"order": "parallel spins", "energy_meV_per_magnetic_atom": 0}]}, "structure": {"cell": {"a": 6.782, "b": 7.648, "c": 7.694, "alpha": 96.04, "beta": 90.28, "gamma": 82.49}, "sites": [["Ag", "2i", 0.1097, 0.2772, 0.952], ["Cl", "1a", 0, 0, 0], ["Cl", "2i", 0.131, 0.8394, 0.3537], ["Cl", "2i", 0.148, 0.7196, 0.5737], ["Cl", "2i", 0.1964, 0.5725, 0.9149], ["Cl", "2i", 0.3624, 0.2586, 0.5075], ["Cl", "2i", 0.4046, 0.137, 0.8193], ["Cl", "2i", 0.3463, 0.3578, 0.269]], "relaxed_in": "r²SCAN+rVV10", "starting_structure": "a calculated one from the Open Quantum Materials Database"}, "ground_state": {"method": "r²SCAN+rVV10", "program": "dft", "energy_above_hull_meV_per_atom": 60}, "notes_on_the_results": {"notes": ["By their coarse meshes of k-points, the list's energies can be several meV off.", "The crystal's relaxation moved far from the starting structure.", "Spins are parallel out to 4.80 Å, and opposed in all of the Ag–Ag pairs at 6.43 Å and in all at 6.66 Å. The pairs that Cl bridges at over 140° are Ag–Cl–Ag at 4.80 Å (180°), all parallel. Each spin is spread over several atoms or lies between them. The spin density's absolute value adds up to 0.92 μB per formula unit, and the moments within atomic spheres, without their signs, to 0.64. The state that counts as parallel spins has a net moment of 0.98 μB per formula unit.", "This is the lowest state found from 14 collinear starts. The list's distances and energies, per Ag, are from rougher runs with fewer k-points, on the structure relaxed from parallel spins. With the two compared states relaxed and with the full k-points, this state lies 3.0 meV per Ag below parallel spins. The list leaves out the starts that lost their opposed spins, or that were compared only on other k-points, and some higher states. On the structure relaxed from parallel spins, this order lies 2.5 meV per Ag below them with the full k-points, and 2.5 below them with a finer mesh.", "In r²SCAN+rVV10, a gap as narrow as this crystal's is often half the real one, or less."]}}